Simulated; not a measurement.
{"formula": "AgMg2GaS4", "space_group": "I-42m", "property": "electronic permittivity and Born charges", "method": {"name": "HSE06 perturbation theory, with the ions held, on the structure from r²SCAN", "program": "dft", "known_error": "In our tests of HSE06 on 19 crystals without moments, the electronic permittivity was typically 2% from the measured one, and at worst 35% too low."}, "notes": ["The indices and the reflectance, at normal incidence, hold well below the gap and above the vibrations, and the polarisability is by Clausius and Mossotti's relation. A single permittivity is a mean over directions, and the single index and the reflectance follow from the mean electronic permittivity. The principal indices are listed lowest first, and the birefringence is their spread.", "Tensors have x along a and y in the plane of a and b, and a Born tensor is that of the atom at its site's listed position, with a row for each direction of the field.", "The structure's stability wasn't tested in HSE06.", "The remaining notes are on the crystal's structure and ground state.", "r²SCAN puts Cu's and Ag's filled d levels too high, so such a compound's gap is typically 0.6 to 1.1 eV too narrow, and can close."], "values": {"electronic_permittivity": 4.58, "refractive_index": 2.14, "principal_refractive_indices": [2.106, 2.159, 2.159], "birefringence": 0.052, "reflectance_below_the_gap": 0.132, "electronic_polarisability_Å3_per_formula_unit": 23.0, "electronic_permittivity_tensor": [[4.66, 0, 0], [0, 4.66, 0], [0, 0, 4.44]], "born_charges_e": [{"site": "Ag", "mean": 1.01, "tensor": [[1.15, 0, 0], [0, 1.15, 0], [0, 0, 0.72]]}, {"site": "Mg", "mean": 1.98, "tensor": [[1.92, 0.17, 0], [-0.17, 1.92, 0], [0, 0, 2.11]]}, {"site": "Ga", "mean": 2.62, "tensor": [[2.69, 0, 0], [0, 2.69, 0], [0, 0, 2.49]]}, {"site": "S", "mean": -1.9, "tensor": [[-1.92, -0.13, 0.34], [-0.13, -1.92, 0.34], [0.23, 0.23, -1.86]]}]}, "structure": {"cell": {"a": 5.737, "c": 10.746}, "sites": [["Ag", "2a", 0, 0, 0], ["Mg", "4d", 0, 0.5, 0.25], ["Ga", "2b", 0, 0, 0.5], ["S", "8i", 0.2286, 0.2286, 0.3763]], "relaxed_in": "r²SCAN", "starting_structure": "a calculated one from the Alexandria database"}, "ground_state": {"method": "r²SCAN", "program": "dft", "energy_above_hull_meV_per_atom": 12, "magnetic_order": "none"}, "run_times": {"this_property": ["HSE06 single point (8 atoms, 3×3×3 k-mesh): 8 s on 16 vCPUs (AMD EPYC).", "HSE06 DFPT permittivity and Born charges with their ground state (8 atoms, 3×3×3 k-mesh, 4×4×4 k-mesh for the field's response in a reduced basis, 3×3×3 k-mesh for the exact exchange in that response): 7.2 min on 16 vCPUs (AMD EPYC).", "Together these used 1.9 vCPU-hours."]}}